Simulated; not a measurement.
{"formula": "NaLiIn2Te4", "space_group": "I-4", "property": "Bader charges", "method": {"name": "r²SCAN+rVV10, with Bader's analysis of the density", "program": "our DFT code", "known_error": "In our tests on over 100 crystals, our DFT code's and VASP's mean charges of an element differed by 0.01 e in the median, and by about 0.3 e at most, in perchlorates, where our DFT code's match a calculation with all the electrons."}, "notes": ["A Bader charge is not an oxidation state: in a salt it's usually smaller, and in an alloy it also counts how the atoms share the space.", "Our own script averages the atoms' charges, and gives any maximum of the density on a bond between two like atoms of a non-metal or metalloid to those atoms.", "The values leave out spin–orbit coupling.", "The remaining notes are on the crystal's structure and ground state.", "The gap in r²SCAN+rVV10 is typically 20 to 30% too narrow, by our tests.", "With spin–orbit coupling a gap in r²SCAN+rVV10 is usually too narrow, so it needn't be nearer the real one than the gap without."], "values": {"mean_charges_e": {"Na": 0.83, "Li": 0.88, "In": 0.86, "Te": -0.86}, "mean_basin_volumes_Å3": {"Na": 10.8, "Li": 4.2, "In": 24.8, "Te": 54.5}}, "structure": {"cell": {"a": 6.772, "c": 12.32}, "sites": [["Na", "2a", 0, 0, 0], ["Li", "2c", 0, 0.5, 0.25], ["In", "2b", 0, 0, 0.5], ["In", "2d", 0, 0.5, 0.75], ["Te", "8g", 0.2365, 0.2368, 0.3678]], "relaxed_in": "r²SCAN+rVV10", "starting_structure": "a calculated one from the Open Quantum Materials Database"}, "ground_state": {"method": "r²SCAN+rVV10", "program": "our DFT code", "energy_above_hull_meV_per_atom": 25, "magnetic_order": "none"}, "run_times": {"this_property": ["Our DFT code, r²SCAN+rVV10 single point with Bader charges (8 atoms, 128 k-points): 41 s on 4 vCPUs (Intel Xeon)."]}}